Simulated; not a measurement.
{"formula": "Ge7Si9", "space_group": "Pm", "property": "point defect", "of": {"defect": "N on Ge's site", "site": ["Ge", "1b", 0.3837, 0.5, 0.9964]}, "method": {"name": "r²SCAN supercell at one k-point, searched from several starting structures in PBEsol, corrected for its size, and set against HSE06's band edges", "program": "VASP 6.6.1, with our DFT code for the band edges and the permittivity, and pydefect 0.10.1 for the correction"}, "notes": ["Charges from +1 to −3 were calculated, in a supercell of 96 atoms whose images lie 11.1 Å apart. There, at one mean-value k-point, away from Γ, VASP relaxed 17 defect structures with PBEsol, and then, with r²SCAN, the best at each charge that the defect held. A relaxation stops, often at its first step in the second functional, once it is predicted to gain under 4 meV more in the first or 8 meV in the second, and that gain is counted. One that runs out of steps may have up to 50 meV left. The size correction (after Kumagai and Oba) uses a static permittivity of 13.1. Of three sites it is on the one that is lowest at a charge of +1, by 0.14 and 0.29 eV in PBEsol. Its other charges were started only there, and on another site its levels may differ. Of the 14 sites that Ge has, only three were calculated.", "N₂ is taken as no richer than at 1000 K and 1 bar, and all else is at 0 K."], "caution": "Some of these results are doubtful; see the notes after them.", "structure": {"cell": {"a": 11.069, "b": 3.915, "c": 15.656, "beta": 90}, "sites": [["Ge", "1a", 0, 0, 0], ["Ge", "1a", 0.0033, 0, 0.4967], ["Ge", "1a", 0.0076, 0, 0.2487], ["Ge", "1a", 0.1261, 0, 0.6267], ["Ge", "1a", 0.1308, 0, 0.8733], ["Ge", "1a", 0.4998, 0, 0.4986], ["Ge", "1a", 0.6266, 0, 0.6267], ["Ge", "1a", 0.6306, 0, 0.3724], ["Ge", "1b", 0.253, 0.5, 0.1226], ["Ge", "1b", 0.2568, 0.5, 0.6262], ["Ge", "1b", 0.3813, 0.5, 0.2502], ["Ge", "1b", 0.3837, 0.5, 0.9964], ["Ge", "1b", 0.7574, 0.5, 0.625], ["Ge", "1b", 0.8768, 0.5, 0.2483], ["Si", "1a", 0.1286, 0, 0.1228], ["Si", "1a", 0.1329, 0, 0.3737], ["Si", "1a", 0.5038, 0, 0.7532], ["Si", "1a", 0.5066, 0, 0.2467], ["Si", "1a", 0.5094, 0, 0.9981], ["Si", "1a", 0.6292, 0, 0.123], ["Si", "1a", 0.6314, 0, 0.8745], ["Si", "1a", 1.0005, 0, 0.7511], ["Si", "1b", 0.2536, 0.5, 0.3751], ["Si", "1b", 0.2565, 0.5, 0.8725], ["Si", "1b", 0.3753, 0.5, 0.4983], ["Si", "1b", 0.3824, 0.5, 0.7516], ["Si", "1b", 0.751, 0.5, 0.1225], ["Si", "1b", 0.7534, 0.5, 0.874], ["Si", "1b", 0.7551, 0.5, 0.3749], ["Si", "1b", 0.8739, 0.5, 0.9989], ["Si", "1b", 0.8781, 0.5, 0.4972], ["Si", "1b", 0.8799, 0.5, 0.7521]], "relaxed_in": "r²SCAN", "starting_structure": "a calculated one from the Open Quantum Materials Database"}, "values": {"host_band_gap_eV": 0.99, "stable_charges": [0, -1], "transition_levels": [{"charges": "0/-1", "above_valence_band_eV": 0.56, "below_conduction_band_eV": 0.43}], "formation_energy_with_fermi_level_at_valence_band_top_eV": {"0": 3.67, "-1": 4.23, "-2": 5.75}, "formation_energy_with_fermi_level_in_mid_gap_eV": 3.67, "growth_for_these_energies": {"favours_the_defect": "most", "chemical_potentials_from_elements_at_0_K_eV": {"N": -2.25, "Ge": 0.0}, "in_equilibrium_with": ["the phases into which the crystal would decompose, in its place", "elemental Ge", "elemental Si", "solid Si₃N₄ from the Materials Project"]}, "unpaired_electrons": {"0": 1, "-1": 0}, "capture_of_a_carrier": {"charge_before": -1, "captures": "hole", "zero_phonon_line_eV": 0.56, "relaxation_energy_eV": 0.28, "mean_phonon_energy_meV": 29, "huang_rhys_factor": 9.9, "classical_barrier_to_nonradiative_capture_eV": 0.07, "emission_peak_if_radiative_eV": null, "emission_width_at_300_K_eV": null}}, "ground_state": {"method": "r²SCAN", "program": "our DFT code", "energy_above_hull_meV_per_atom": 9, "magnetic_order": "none"}, "notes_on_the_results": {"notes": ["Aligned by the mean electrostatic potential, HSE06's valence-band top lies 0.20 eV below r²SCAN's, and its conduction-band bottom 0.13 eV above r²SCAN's, whose gap is 0.66 eV with the supercell's settings. Unless it is said below, a deep level stays put while those edges move, so its depth changes by that edge's shift.", "No positive state was found to be stable in the gap (though the crossing (+1/0) lies only 0.41 eV inside the valence band).", "At a charge of 0, with one unpaired electron and 54% of the atoms' spin on one Ge, it has 3 Si at 1.86 Å, where Ge had 3 Si at 2.40 Å and 1 Ge at 2.45 Å (of which 1 Ge is now 3.08 Å away), and lies 0.6 Å off the site. At a charge of −1, it has 3 Si at 1.84 Å, where Ge had 3 Si at 2.40 Å and 1 Ge at 2.45 Å (of which 1 Ge is now 3.06 Å away), and lies 0.8 Å off the site.", "These energies put the crystal 9 meV per atom above its competing phases of other formulas, which is within the functional's error, so it is taken as level with them, which narrows the chemical potentials' range or fixes them.", "At a charge of −1 the defect can capture a hole from the valence-band top, which frees 0.56 eV. The atoms then move, by 2.9 amu^½ Å in mass-weighted distance, and give 0.28 eV to phonons, so the emission peaks at 0.28 eV. By the forces that set off that motion, the phonons' mean energy is 29 meV, and so the Huang–Rhys factor is 9.9. That makes the band 0.21 eV wide at half its height in the cold, and 0.30 eV at 300 K. The two states' parabolas cross 0.07 eV up, which is the classical barrier to capture without light. Any error in HSE06's gap passes into these energies. Stiff modes rule the phonons' mean energy, so the Huang–Rhys factor is a lower bound. By these energies so much of what the capture frees goes to phonons that it would hardly give light, so its peak and width are only for information. In our tests in GaN, this method's emission peaks were 0.15 to 0.9 eV too low.", "These numbers aren't settled, and are only for information. With the Fermi level at the valence-band top, the formation energy came out at 4.08 eV at a charge of +1.", "With the Fermi level at the valence-band top, the formation energy is 7.47 eV at a charge of −3. By these runs that charge is never stable, and in a larger cell the defect may not keep it.", "At a charge of −2, where it isn't stable, the last carriers may be the band's own, which only so small a cell holds near the defect. Only the nearest neighbours are listed, so longer bonds may be left out.", "The remaining notes are on the crystal's structure and ground state.", "At its size, the gap in r²SCAN is typically 20 to 40% too narrow, by our tests, and can be under half the real one."], "on_the_method": {"known_error": "Twenty donors' levels were 0.15 eV from measured ones on average, but the seven deeper than 0.1 eV were 0.4 off and the worst 1.4; formation energies were 0.5 eV off for Schottky and Frenkel pairs, nearly all in halides, and a like calculation of neutral oxygen vacancies was 0.8 eV off."}}, "run_times": {"this_property": ["Our DFT code, r²SCAN single point (32 atoms, 12 k-points): 28 s on 4 vCPUs (Intel Xeon).", "Our DFT code, HSE06 single point with band energies (32 atoms, 18 k-points, bands at 5 k-points): 6.2 min on 32 vCPUs (Intel Xeon).", "Our DFT code, r²SCAN single point with band energies (32 atoms, 36 k-points, bands at 4 k-points): 14 s on 16 vCPUs (Intel Xeon).", "Our DFT code, r²SCAN DFPT Γ-point phonons, permittivity and Born charges with their ground state (32 atoms, 36 k-points, 144-point k-mesh for the field's response in a reduced basis): 2.4 h on 16 vCPUs (Intel Xeon).", "Our DFT code, r²SCAN DFPT permittivity and Born charges with their ground state (32 atoms, 162 k-points, 384-point k-mesh for the density and further k-points of its own for the field's response): 10 min on 32 vCPUs (Intel Xeon).", "pydefect, finite-size charge corrections, 19 runs: 2 to 3 s each on 4 vCPUs (AMD EPYC), summing to 39 s.", "Its runs, timed or not, include those on the perfect crystal, and any on an element, but not those behind its hull of competing phases."]}}